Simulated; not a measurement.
{"formula": "Sc4RuRh3", "space_group": "Pmmm", "property": "orbital make-up of the electronic states", "method": {"name": "r²SCAN, with Löwdin's projections of the states", "program": "our DFT code", "known_error": "In our tests on 61 crystals, our DFT code and VASP agreed within 0.05 eV on a centre and 1 point on a share nine times in ten, but another choice of orbitals often changes a share by 10 to 60% of itself, and typically moves a centre by 0.1 eV, or by 0.3 for an early metal's d and 0.7 for a metal's p."}, "notes": ["Our DFT code projects the states on free atoms' orbitals, made orthogonal by Löwdin's method, and our own script averages over energy, so counts and shares are approximate.", "A shell's centre is the mean energy of the middle 80% of its filled states, over all its element's atoms, and its marks are the means around their 10% and 90% points. Its count includes its share of the bonds, so a formally empty shell has one too.", "Energies are from the Fermi level, and states are counted down to −12 eV, or −17 for Sc 3d. A shell may have gaps between its marks, so its centre is a mean and needn't be a level. Weight in a distant band can pull a mark far out, and the centre too.", "Densities of states are of both spins, and are converged to about 5%, except beside narrow peaks and in dips. Those at the Fermi level are averaged over about 0.1 eV, so beside a steep edge they take in its tail.", "The rest of the states lies in shells that aren't named, such as most elements' outer s, or in no orbital, as between the atoms. Most metals' empty p shells aren't projected on, so their neighbours' counts and shares take in part of that weight.", "The d shell of Sc is wide enough to take in part of the neighbours' states, so its weight in the filled states and at the Fermi level can be too high."], "structure": {"cell": {"a": 3.209, "b": 4.53, "c": 9.046}, "sites": [["Sc", "1a", 0, 0, 0], ["Sc", "1c", 0, 0, 0.5], ["Sc", "2r", 0, 0.5, 0.246], ["Ru", "1f", 0.5, 0.5, 0], ["Rh", "1h", 0.5, 0.5, 0.5], ["Rh", "2s", 0.5, 0, 0.2519]], "relaxed_in": "r²SCAN", "starting_structure": "a calculated one from the Alexandria database"}, "values": {"filled_shells": {"Sc 3d": {"electrons_per_atom": 1.8, "centre_eV": -2.3, "lower_mark_eV": -3.8, "upper_mark_eV": -0.5}, "Ru 4d": {"electrons_per_atom": 7.6, "centre_eV": -1.86, "lower_mark_eV": -3.3, "upper_mark_eV": -0.9}, "Rh 4d": {"electrons_per_atom": 8.4, "centre_eV": -2.65, "lower_mark_eV": -3.8, "upper_mark_eV": -1.4}}, "states_at_the_fermi_level_per_eV_per_atom": 0.3, "mean_states_per_eV_per_atom_in_ranges_from_the_fermi_level": {"−1.5 to 0 eV": 0.76, "−0.3 to 0 eV": 0.4, "0 to 0.3 eV": 0.23, "0 to 1.5 eV": 0.48}, "shares_at_the_fermi_level_percent": {"Sc 3d": 41, "Rh 4d": 17, "Ru 4d": 9, "the rest": 33}, "states_at_the_fermi_level_per_eV_per_atom_of_its_element": {"Sc 3d": 0.25, "Ru 4d": 0.21, "Rh 4d": 0.13}}, "ground_state": {"method": "r²SCAN", "program": "our DFT code", "energy_above_hull_meV_per_atom": 0, "magnetic_order": "none"}, "notes_on_the_results": {"notes": ["Within 1.5 eV of the Fermi level the density of states, per eV and atom and averaged over about 0.1 eV, is highest (1.22) at the lower end of that range. Within 1.5 eV of the Fermi level it is lowest (0.22) at +0.25 eV."]}, "run_times": {"this_property": ["Our DFT code, r²SCAN single point with density of states (8 atoms, 352 k-points, 2,400-point k-mesh for the density of states): 21 s on 16 vCPUs (AMD EPYC)."]}}